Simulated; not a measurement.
{"formula": "Ag6CuF12", "space_group": "P-1", "property": "relaxed structure and formation energy", "method": {"name": "r²SCAN+U (U = 3 eV on Cu)", "program": "dft", "known_error": "On oxides, oxysalts and halides of mono- and divalent Cu in our tests, each left out of the fit of its elements' energies, it missed measured formation enthalpies by 0.02 eV per atom on average. Its competing phases and elements may have used any of our builds. Put on one zero, their energies agreed within 0.13 meV per atom in nine of ten, but about one magnetic run in fifty ended in another state."}, "notes": ["A learned potential took the relaxation's first steps, and DFT finished it. No distortion of lower symmetry was looked for, except any that an order of spins or orbitals brings, so the crystal may be unstable against one.", "The hull is built from a list of measured and predicted phases of these elements, in the same method. Most of those were relaxed by a learned potential and then loosely by DFT, which in a few left the potential's cell as it was.", "The energies of the metals with a U, and of O₂, F₂ and Cl₂, each have a shift that is fitted to measured formation enthalpies.", "A label such as Ag1 counts that element's sites, in the structure's order.", "The formation energy is relative to fcc Ag, Cu's fitted energy and F₂'s fitted energy.", "Its gap is called direct or indirect in the zone of the magnetic cell, which is twice as large as the crystal's primitive cell and folds its bands.", "r²SCAN+U can choose the wrong magnetic order, or give one to a crystal that really has none.", "Where Cu is beyond divalent, the gap and the moments can be false: r²SCAN with a U gave both to LaCuO₃, whose films are paramagnetic metals (Wang et al., arXiv:2504.07369, 2025).", "With a U, an order of the d orbitals can distort a crystal far more than it really does."], "caution": "Some of these results are doubtful; see the notes after them.", "structure": {"cell": {"a": 6.514, "b": 6.532, "c": 6.708, "alpha": 100.66, "beta": 101.64, "gamma": 98.54}, "sites": [["Ag", "2i", 0.1436, 0.2971, 0.6018], ["Ag", "2i", 0.2844, 0.595, 0.1379], ["Ag", "2i", 0.3944, 0.8641, 0.7069], ["Cu", "1a", 0, 0, 0], ["F", "2i", 0.0225, 0.9157, 0.6788], ["F", "2i", 0.0765, 0.2916, 0.9767], ["F", "2i", 0.1605, 0.6067, 0.4118], ["F", "2i", 0.2908, 0.972, 0.0717], ["F", "2i", 0.3545, 0.5725, 0.8346], ["F", "2i", 0.4348, 0.1839, 0.6171]], "relaxed_in": "r²SCAN+U (U = 3 eV on Cu)", "before_relaxation": {"source": "a calculated one from the Alexandria database", "space_group": "R-3", "cell": {"a": 10.398, "c": 9.204}, "sites": [["Ag", "18f", 0.053, 0.2525, 0.6579], ["Cu", "3a", 0, 0, 0], ["F", "18f", 0.0172, 0.242, 0.4109], ["F", "18f", 0.0496, 0.1745, 0.8808]]}}, "values": {"formation_energy_eV_per_atom": -1.377, "energy_above_hull_meV_per_atom": 21, "band_gap_eV": 0.07, "gap_is_direct": false, "least_direct_gap_eV": 0.1, "density_g_per_cm3": 5.78, "volume_Å3_per_atom": 14.19, "magnetic_order": "antiferromagnetic", "kind_of_order_is_decided_in_this_method": false, "net_moment_μB_per_formula_unit": 0.0, "dimensions_of_bonding": 3, "is_polar": false, "nearest_neighbours_Å": {"Cu–F": 1.9, "Ag–F": 2.1}, "neighbours": {"Ag1 and Ag2": "7 F (4 at 2.10 to 2.29 and 3 at 2.58 to 2.73 Å)", "Ag3": "7 F at 2.23 to 2.67 Å", "Cu": "6 F (2 at 1.90, 2 at 1.94 and 2 at 2.16 Å) [CuF₆ octahedron, uneven bonds, angles 86 to 94°]", "F1": "3 Ag (1 at 2.10, 1 at 2.47 and 1 at 2.67 Å) and 1 Cu at 2.16 Å", "F2 and F4": "1 Cu at 1.90 to 1.94 Å and 3 Ag (1 at 2.18 to 2.26 and 2 at 2.58 to 2.67 Å)", "F3": "4 Ag (2 at 2.14 to 2.16 and 2 at 2.42 to 2.58 Å, the nearest two 117° apart)", "F5 and F6": "4 Ag (3 at 2.13 to 2.29 and 1 at 2.62 to 2.73 Å)"}, "shortest_distances_of_other_pairs_Å": {"Ag–Ag": 3.58, "Ag–Cu": 3.6}, "lowest_mixture_of_other_formulas": [{"formula": "AgF2", "space_group": "Pbca", "share_of_atoms": 0.632, "formation_energy_eV_per_atom": -1.342, "structure_is_from": "the Materials Project"}, {"formula": "Ag2CuF4", "space_group": "P2_1/c", "share_of_atoms": 0.368, "formation_energy_eV_per_atom": -1.491, "structure_is_from": "our own calculations"}], "energy_above_that_mixture_meV_per_atom": 21}, "notes_on_the_results": {"notes": ["The crystal's relaxation began in space group R-3 with 19 atoms in the primitive cell, and didn't keep that symmetry.", "Through its 7 F, each Ag shares edges with 8 Ag and 1 Cu, and corners with 2 Ag and 1 Cu. Through its 6 F, Cu shares edges with 6 Ag, and corners with 6 Ag.", "Another structure of this formula, one from Alexandria in space group R-3, lies 4 meV per atom above the crystal, which counts as a tie, and has nearly the same volume.", "The magnetic order is undecided, since the lowest states are too close to rank with confidence.", "Against the structure on which the magnetic orders were first compared, the lowest one's relaxation strains the crystal by up to 3.0% and shifts atoms by up to 0.21 Å.", "Occupations of the d shells' natural orbitals, out of 1 for each spin, with U = 3 eV on Cu: Cu, majority 1.00, 0.99 × 3, 0.98 and minority 1.00 × 2, 0.99, 0.93, 0.24.", "The electrons with a U may settle in several states, and this is the lowest that a search found in this cell. The orbitals with a U have less symmetry than the starting structure, and the atoms were free to follow.", "The crystal has moments on Ag, which has no U, and in our tests on such compounds so narrow a gap in r²SCAN+U was typically a seventh of HSE06's."]}, "run_times": {"relaxation_and_ground_state": ["The learned potential PET-MAD, first guess at the structure, which DFT may not use (19 atoms): 10 s on 4 vCPUs (Intel Xeon).", "r²SCAN+U single point, 7 runs (19 atoms): from 15 s to 68 s (both of those: 54 k-points, spin-polarised) on 4 vCPUs (AMD EPYC), summing to 5.1 min.", "r²SCAN+U single point, 98 runs: from 8 s (19 atoms, 5×5×5 k-mesh, spin-polarised, light settings) to 5.7 min (76 atoms, 128 k-points, spin-polarised) on 16 vCPUs, summing to 79 min.", "r²SCAN+U search for the lowest filling of the orbitals, 2 runs (19 atoms, spin-polarised, light settings): 1.8 min (18 k-points) and 10 min (3×3×3 k-mesh) on 4 vCPUs (AMD EPYC).", "r²SCAN+U search for the lowest filling of the orbitals (38 atoms, 8 k-points, spin-polarised, light settings): 24 s on 16 vCPUs (AMD EPYC).", "r²SCAN+U relaxation, 12 runs (spin-polarised): from 25 s (19 atoms, 160 k-points, 5 steps) to 11 min (76 atoms, 48 k-points, 13 steps) on 16 vCPUs (AMD EPYC), summing to 40 min.", "r²SCAN+U single point, 2 runs (19 atoms, spin-polarised, light settings): 98 s (100 k-points) and 2.2 min (5×5×5 k-mesh) on 16 vCPUs (AMD EPYC).", "r²SCAN+U single point with band energies, 3 runs (38 atoms, 256 k-points, spin-polarised): from 2.5 min (bands at 52 k-points) to 4.8 min (bands at 251 k-points) on 16 vCPUs (AMD EPYC), summing to 10 min.", "Together these used 36 vCPU-hours."]}}